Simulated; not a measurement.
{"step": "SiH2OH* → SiH2* + OH*", "face": "Mo₃Si(110)", "about": "Part of a network of reactions for the thermal atomic layer deposition of Mo3Si on itself. The slab was cut from the crystal at rev-vdW-DF2's lattice (a = 4.891 Å), and is 6.7 Å thick, with its lowest 44% of atoms held and Si outermost. In rev-vdW-DF2 it had the lowest surface energy of 15 endings of 5 low-index faces that aren't polar, each in its smallest cell, at chemical potentials midway between those of the film's equilibria with its two neighbouring solids. In rev-vdW-DF2's tests of this slab with Cl, CO and an adatom, a finer k-mesh than the energies' moved an energy of adsorption by up to 0.008 eV (0.5%), a wider cell (where the site was the same) by 0.005 eV (0.3%), and more held layers by 0.05 eV (3.1%), where the percentages are of those energies' mean size.", "method": "Plane-wave PAW DFT in our DFT code. rev-vdW-DF2 made the structures and vibrations, from starts that learned potentials proposed, and r²SCAN+rVV10, optB88-vdW and RPBE are single points on those structures. optB88-vdW is close kin to rev-vdW-DF2, so their agreement shows little, and RPBE has no dispersion, so it binds large fragments too weakly. A star marks what is adsorbed. Each fragment is alone in its cell on a clean face, where a film that grows is crowded and rough. Energies are electronic, with no zero-point energy unless they say so. The slab is Mo48Si24, with its lowest 32 atoms held, in a cell of 1.35 nm² by 22.5 Å, with a dipole correction. Its k-mesh is 2×2 shifted for structures and 3×3 shifted for energies, which are extrapolated from a Gaussian smearing of 0.2 eV. Each energy had a search for lower electronic states. rev-vdW-DF2's also tested for a magnet, and the other methods have spin only where it found one. Wavenumbers are with the slab held still, so by the reduced mass the stretch of a bond to one of its atoms is too low, by up to about half where that atom is much the lighter. Reactants and products are each at their lowest found, and apart, from runs that aren't among those timed here. Atoms count as bonded within 1.22 times the sum of their covalent radii plus 0.1 Å, and hollows of different stacking aren't told apart.", "search": "The learned potential PET-MAD began 18 scans and 40 guesses with the bonds half made, and refined the lowest, which it also tried at 24 other places. Another learned potential climbed from 32 copies of the lowest tops. DFT tried 2 of the lowest paths, and a lower one may exist. Moves between sites and conformers are taken to be faster than the step. One calculator jumped between all these structures, which is the likely cause of any warning on its trajectory's energy.", "known_errors": ["Against 15 barriers of small molecules on Ru, Rh, Ir and NiAl, derived from measurements (three are those of functionals that match molecular beams, one of them RPBE), the mean absolute error was 0.41 eV (46% of the mean size) in rev-vdW-DF2, 0.50 (55%) in r²SCAN+rVV10, 0.35 (39%) in optB88-vdW and 0.16 (18%) in RPBE. On average rev-vdW-DF2 put the 7 from the gas 0.56 eV (77%) too low, the 5 splittings on the surface 0.29 eV (31%) too low and the 3 recombinations 0.28 eV (22%) too high. In rev-vdW-DF2, 29 differences between them of over 0.2 eV (0.87 on average) were 58% off, and 86% had the right sign. So rev-vdW-DF2 missed our pass mark (0.2 eV and 25%, with differences under 50% off and 85% right in sign). RPBE met it. Trends between faces are barely tested. No measured case had a halogen, a precursor or a large ligand, or was on Mo or a silicide.", "A random 162 steps were searched again on PET-MAD alone, about three times as hard and from another seed. In rev-vdW-DF2 its top was over 0.1 eV lower (about 14% of a typical barrier) in 24, and that much higher in 11. Only 10 of the lower ones were converged saddles that lead to the products, and those were at most 0.5 eV lower.", "As a test of the program alone, VASP made r²SCAN+rVV10 single points on the same structures for 1099 steps of smaller fragments without spin. Its barriers differed from our DFT code's by a mean 0.004 eV (0.6% of their mean size), and by at most 0.03."], "outcome": "The top is a saddle that was converged on DFT's forces, with a negative curvature along its mode. DFT relaxations from its two sides gave the structures before and after it. Those could stop at 0.05 eV/Å, so either may be a shelf and no true minimum.", "top_above_the_reactants_eV": {"rev-vdW-DF2": 0.27, "r²SCAN+rVV10": 0.36, "optB88-vdW": 0.2, "RPBE": 0.31, "range": "0.16 eV, 56% of their mean size (0.16 eV without RPBE)"}, "reaction_energy_eV": {"rev-vdW-DF2": 0.14, "r²SCAN+rVV10": 0.25, "optB88-vdW": 0.06, "RPBE": 0.12, "range": "0.19 eV, 133% of their mean size (0.19 eV without RPBE)", "signs": "agree"}, "rates": {"about": "By transition-state theory, at kT/h over the highest in free energy of the top and the two sides, with no tunnelling, diffusion or count of equivalent paths. Where two fragments meet, a constant is per site, and is to be multiplied by both coverages. The adsorbate's atoms vibrate harmonically on a rigid slab, with imaginary modes and those under 50 cm⁻¹ raised to that, which understates the entropy of what is loosely bound.", "°C": [200, 300, 400], "forward": {"rev-vdW-DF2_zero_point_change_to_the_top_eV": -0.01, "rev-vdW-DF2_prefactor_over_the_top_at_300_°C_per_s": "2.3e+12", "log10_rate_constant_per_s": {"rev-vdW-DF2": [9.6, 10.1, 10.5], "r²SCAN+rVV10": [8.6, 9.3, 9.7], "optB88-vdW": [10.3, 10.7, 10.9], "RPBE": [9.1, 9.7, 10.1], "range": [1.7, 1.4, 1.2], "range_without_RPBE": [1.7, 1.4, 1.2]}}, "backward": {"rev-vdW-DF2_zero_point_change_to_the_top_eV": 0.01, "rev-vdW-DF2_prefactor_over_the_top_at_300_°C_per_s": "1.3e+12", "log10_rate_constant_per_s": {"rev-vdW-DF2": [10.6, 10.9, 11.0], "r²SCAN+rVV10": [10.8, 11.0, 11.2], "optB88-vdW": [10.5, 10.8, 10.9], "RPBE": [10.0, 10.4, 10.6], "range": [0.8, 0.6, 0.6], "range_without_RPBE": [0.3, 0.2, 0.3]}}}, "in_rev-vdW-DF2": {"apart": {"SiH2OH*": "Si to 2 Mo and 2 Si; H to 1 Mo (×2)", "OH*": "O to 1 Si", "SiH2*": "Si to 2 Mo and 2 Si; H to 1 Mo"}, "along_the_path": {"before": {"eV_against_the_top_on_the_structures_mesh": -0.14, "parting_O1–Si3_Å": 1.86, "bonded": "O to 1 Si; Si to 2 Mo and 2 Si; H to 1 Mo"}, "top": {"eV_against_the_top_on_the_structures_mesh": 0.0, "parting_O1–Si3_Å": 2.49, "bonded": "O to 1 Si; Si to 2 Mo and 2 Si; H to 1 Mo"}, "after": {"eV_against_the_top_on_the_structures_mesh": -0.01, "parting_O1–Si3_Å": 2.8, "bonded": "O to 1 Si; Si to 2 Mo and 2 Si; H to 1 Mo"}}, "at_the_top": {"bonds_to_the_slab_Å": {"O1–Si(s)": [1.73], "Si3–Mo(s)": [2.44, 2.61], "Si3–Si(s)": [2.47, 2.7], "H5–Mo(s)": [1.83]}, "own_bonds_Å": {"O1–H2": 0.98, "Si3–H4": 1.49, "Si3–H5": 1.69}, "bader_charge_e": -0.87, "bader_charges_e": {"O1": -1.37, "H2": 0.56, "Si3": 1.08, "H4": -0.6, "H5": -0.54}, "work_function_eV": {"clean": 4.7, "with_it": 4.54}, "d_band_centre_of_the_bonded_atoms_when_clean_eV": -0.28, "largest_move_of_a_slab_atom_Å": 0.15, "wavenumbers_cm-1": "74i 127 167 206 332 394 517 559 575 618 821 1182 1518 2136 3632", "structure_Å": "O1 0.00 0.00 1.81; H2 0.19 0.89 2.16; Si3 -2.30 -0.89 1.46; H4 -2.54 -0.88 2.93; H5 -2.65 0.76 1.32; Si(s) -0.12 -0.07 0.09; Mo(s) -1.73 -2.23 -0.51; Mo(s) -2.59 0.80 -0.51; Si(s) -4.22 -1.44 0.01"}}, "run_times": ["a search for a fragment's poses with the learned potential PET-MAD (77 atoms): 150 s on 16 vCPUs (AMD EPYC).", "a search for a step's saddles with the learned potential PET-MAD (77 atoms): 517 s on 16 vCPUs (AMD EPYC).", "rev-vdW-DF2 search for a saddle and its ends in our DFT code, with the learned potential PET-MAD choosing the steps (77 atoms): 651 s on 16 vCPUs (AMD EPYC).", "rev-vdW-DF2 relaxation of a slab in our DFT code (72 atoms): 31 s on 16 vCPUs (AMD EPYC).", "rev-vdW-DF2 single point on a slab in our DFT code, with a search for lower electronic states, 3 runs (72 to 77 atoms): 19 to 405 s each on 16 vCPUs (AMD EPYC).", "r²SCAN+rVV10 single point on a slab in our DFT code, with a search for lower electronic states, 2 runs (72 to 77 atoms): 95 to 211 s each on 16 vCPUs (AMD EPYC).", "optB88-vdW single point on a slab in our DFT code, with a search for lower electronic states, 2 runs (72 to 77 atoms): 30 to 71 s each on 16 vCPUs (AMD EPYC).", "RPBE single point on a slab in our DFT code, with a search for lower electronic states, 2 runs (72 to 77 atoms): 39 to 50 s each on 16 vCPUs (AMD EPYC).", "searches for saddles and their ends with a learned potential, and not DFT (77 atoms): 25 s on one shared H100.", "rev-vdW-DF2 force constants of an adsorbate by finite differences in our DFT code (77 atoms): 578 s on 16 vCPUs (AMD EPYC)."]}